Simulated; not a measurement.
{"formula": "Sr2AuRhO6", "space_group": "C2/m", "property": "infrared spectrum", "method": {"name": "PBEsol+U (U = 3.5 eV on Rh), from the harmonic vibrations at Γ and the Born charges", "program": "dft", "known_error": "In our tests of r²SCAN on 200 measured infrared and Raman lines of 41 crystals, half of the frequencies were within 1.6% and nine in ten within 7%, soft ones worst, but no intensity was compared with a measurement; none of those tests was on a magnet or was in PBEsol+U."}, "notes": ["By symmetry, the optical modes are 7Ag + 5Bg, seen in Raman spectra alone; and 6Au + 9Bu, seen in infrared spectra alone.", "Only a few kinds of bond are examined in naming a mode's motion, so it may also stretch others.", "The lines are at their harmonic, transverse frequencies. Stability away from Γ wasn't calculated. Intensities are areas, averaged over directions and for a mole of the formula as it's written. A relative one has the largest as 100, and is null where symmetry forbids the line. Brackets give the direction of the field that is absorbed. Only the main shares of the kinetic energy are given.", "The values leave out spin–orbit coupling.", "The remaining notes are on the crystal's structure and ground state.", "The magnetic orders were compared without spin–orbit coupling, which is strong on Rh, and can change which is lowest.", "r²SCAN can choose the wrong magnetic order, or give one to a crystal that really has none."], "caution": "Some of these results are doubtful; see the notes after them.", "structure": {"cell": {"a": 10.674, "b": 5.41, "c": 5.145, "beta": 111.67}, "sites": [["Sr", "4i", 0.2313, 0, 0.7111], ["Au", "2a", 0, 0, 0], ["Rh", "2d", 0, 0.5, 0.5], ["O", "4i", 0.3273, 0, 0.2266], ["O", "8j", 0.0773, 0.2467, 0.3068]], "relaxed_in": "r²SCAN", "starting_structure": "a calculated one from the Alexandria database"}, "values": {"infrared_active_lines": 15, "strongest_line_cm-1": null}, "ground_state": {"method": "r²SCAN", "program": "dft", "energy_above_hull_meV_per_atom": 60, "magnetic_order": "antiferromagnetic", "kind_of_order_is_decided_in_this_method": false}, "notes_on_the_results": {"notes": ["In r²SCAN the gap is under 0.3 eV, so the crystal was relaxed again in PBEsol+U, with a U of 3.5 eV on Rh. These results are for that crystal, and the structure that is given is the one from which it began. The new cell is 1.6% smaller, and its gap on the k-mesh is 0.25 eV. In PBEsol+U the gap is only 0.25 eV, under the 0.3 eV that we ask of an infrared spectrum. So the spectrum's numbers are only as calculated, and none but the number of lines counts as a value.", "The second strongest line, at 640 cm⁻¹, is 97% as strong as the strongest, so a small error could make them change places.", "The Born charges, as means over directions and each element's atoms, are 2.73 for Sr, 2.17 for Au, 4.73 for Rh and −2.06 for O. A line's dipole needn't follow from the mean Born charges, since their principal values run from 2.27 to 3.53 for Sr, from −0.80 to 3.89 for Au, from 3.19 to 5.85 for Rh and from −3.65 to −0.97 for O.", "The remaining notes are on the crystal's structure and ground state.", "The magnetic order is undecided, since the lowest states are too close to rank with confidence.", "The gap depends on the order: in r²SCAN and on the same k-points, another state, with a net moment of 2.0 μB per formula unit, has a gap that is 0.11 eV narrower.", "Without a U, the gap in r²SCAN of a compound with moments on an open d shell can be several times too narrow."]}, "run_times": {"this_property": ["PBEsol+U single point, 12 runs (20 atoms, spin-polarised): from 8 s (24 k-points, light settings) to 26 s (36 k-points) on 4 vCPUs (Intel Xeon), summing to 3.2 min.", "PBEsol+U single point, 2 runs (20 atoms, spin-polarised): 13 s (144 k-points) and 25 s (192 k-points) on 16 vCPUs (Intel Xeon).", "PBEsol+U search for the lowest filling of the orbitals, 2 runs (20 atoms, 12 k-points, spin-polarised, light settings): 9 to 61 s each on 4 vCPUs (Intel Xeon).", "PBEsol+U relaxation (20 atoms, 72 k-points, spin-polarised, 6 steps): 29 s on 16 vCPUs (Intel Xeon).", "PBEsol+U single point with band energies, 2 runs (20 atoms, 144 k-points, spin-polarised): 27 s (bands at 21 k-points) and 35 s (bands at 158 k-points) on 16 vCPUs (Intel Xeon).", "PBEsol+U DFPT Γ-point phonons, permittivity and Born charges with their ground state (20 atoms, 144 k-points, further k-points of its own for the field's response, spin-polarised): 10 min on 16 vCPUs (Intel Xeon).", "Together these used 3.6 vCPU-hours."]}}